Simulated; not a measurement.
{"property": "hyperfine couplings of a paramagnetic defect, as ESR and ENDOR would see them", "host": "diamond", "formula": "C", "defect": "N on a site of C", "symbol": "N_C", "charge": 0, "spin_S": "1/2", "method": "Every coupling is calculated by DFT, and not measured, in the plane-wave PAW program VASP 6.6.1 (a patched build), with the tensors as in Szász, Hornos, Marsman and Gali (Phys. Rev. B 88, 075202). Each is under its method's name: the screened hybrid HSE06; DD-PBE0, an unscreened hybrid with a share of 1/ε∞ = 0.173 of exact exchange (with ε∞ from r²SCAN in our DFT code); the meta-GGA r²SCAN; or the GGA PBEsol. With less exact exchange a trapped carrier tends to spread further. The cell has 216 sites, on r²SCAN's lattice from our DFT code, with the Γ point alone, a cutoff of 400 eV and the PAW files C and N. The starting structure and the spin came from an earlier search over sites, shapes and spins, in r²SCAN and HSE06 in our DFT code. HSE06 relaxed it at that spin, aiming at forces under 0.05 eV/Å. Each method was then made self-consistent at that one structure and spin, from HSE06's orbitals. The contact term includes VASP's perturbative term for the core's polarisation at C and N, which VASP finds with a GGA's potential in every method. The calculation is scalar-relativistic, with no spin–orbit coupling, and so has no g shift and no orbital term. It has no vibrations either. Nuclear spins, moments and abundances are from EasySpin's table, after Stone (IAEA INDC(NDS)-0658 and 0650).", "lab_check": "For nuclei other than transition-metal guests' own, the method passed its check against 73 measured couplings of 45 centres: HSE06's median error in a coupling's size was 7%, with 65 within 30%. DD-PBE0's was 7%, r²SCAN's 10% and PBEsol's 19%. HSE06's median error in 16 measured quadrupole couplings' sizes was 8%, and 58 of 71 centres had the point group of their source's model. Signs weren't checked, and many of the measured values were read from abstracts or from others' tables. Another 8 measured centres have no finished calculation.", "known_error": "In tests in HSE06 on a few centres, the largest coupling of the atom with the most spin changed by up to 7% in a cell twice as large (5 centres, in SiC, AlN, Si₃N₄ and HfO₂), by up to 3% with a higher cutoff and finer grids (9 centres), and by under 1% when relaxed further (10). In the first two of those tests, weaker couplings changed by up to 11% and 6%. All of those were at the Γ point. For five more centres in smaller cells of InGaZnO₄, In₂O₃ and ZnO, three of them at a mean-value point, the higher cutoff and finer grids changed none by over 4%. In narrower gaps the spin reaches further, and the errors are larger: for Se⁺ in Si, in PBEsol, 512 sites on a mesh changed the nearest Si's coupling by about 20%, and a weaker one by over a factor of two. Each PAW file was tested on a few small radicals or free ions, against all-electron X2C in PySCF in the same functional, with the coupling's operator by our own code. Each isotope below has VASP's error in a for the worst test with s-like spin, and for the worst with pure p or d spin, whose a comes from polarisation alone, where there was such a test. Those errors are percentages of the all-electron HSE06 value, and a positive one lies on the side away from zero. With p or d spin, much of r²SCAN's and PBEsol's difference from HSE06 in a is this error in the core's treatment, so b and the atoms' spins compare the functionals more fairly. The field gradients weren't tested in that way. Quadrupole couplings of B, Zn, Ga, Ge and In may be somewhat off. Searching 61 defects again, with three times the random moves, found a lower state at 7 of their 183 stable charges (4%).", "definitions": "Couplings are for H = S·A·I, with the state's whole spin S, and include the sign of the isotope's magnetic moment. The isotropic part a is the contact term. The axial part b is half of the dipolar principal value of largest size, so an axial tensor has a + 2b along its axis and a − b across it. At g = 2, 28.0 MHz splits a line by 1 mT. Vzz is the electric field gradient's principal value of largest size, and η is |Vxx − Vyy|/|Vzz|. In the methods other than HSE06, b and Vzz are from the principal values whose axes lie nearest to HSE06's. An atom's spin is the net spin, in electrons, of all the space that is nearer to it than to any other atom, so a vacancy's is shared among its neighbours. The parts by angular momentum are those within its PAW sphere, which misses much of a diffuse orbital and can take in some of a neighbour's. Places are in Å from the defect's middle. They and the axes are in the Cartesian frame of the primitive cell below. A small v is a vacancy.", "structure_in_HSE06": {"in_words": "One N lies on a 4-fold site of C, with 3 C at 1.47 Å.", "atoms_as_element_x_y_z_spin": ["N 0.00 0.00 0.00 0.18", "C 0.98 -0.78 -0.78 0.00", "C -0.78 -0.78 0.98 0.00", "C -0.78 0.98 -0.78 0.00", "C 1.18 1.18 1.18 0.58"]}, "spin_on_all_atoms_by_element": {"HSE06": {"C": 0.81, "N": 0.18}, "DD-PBE0": {"C": 0.82, "N": 0.18}, "r²SCAN": {"C": 0.83, "N": 0.17}, "PBEsol": {"C": 0.82, "N": 0.18}}, "isotopes": {"¹⁴N": {"I": "1", "γ/2π_MHz/T": 3.078, "Q_barn": 0.02044, "natural_abundance_percent": 99.632, "tests_on_radicals": {"with s-like spin": {"all_electron_a_in_HSE06_MHz": 127, "VASP's_error_percent": {"HSE06": 2, "r²SCAN": 13, "PBEsol": 5}}, "with pure p spin": {"all_electron_a_in_HSE06_MHz": 26.2, "VASP's_error_percent": {"HSE06": 6, "r²SCAN": 67, "PBEsol": 22}}, "VASP's_error_in_b_in_HSE06_percent": 3}}, "¹³C": {"I": "1/2", "γ/2π_MHz/T": 10.708, "natural_abundance_percent": 1.07, "tests_on_radicals": {"with s-like spin": {"all_electron_a_in_HSE06_MHz": 288, "VASP's_error_percent": {"HSE06": 1, "r²SCAN": 9, "PBEsol": 5}}, "with pure p spin": {"all_electron_a_in_HSE06_MHz": 83.2, "VASP's_error_percent": {"HSE06": 5, "r²SCAN": 40, "PBEsol": 19}}, "VASP's_error_in_b_in_HSE06_percent": 3}}}, "about_the_shells": "No symmetry was imposed on the runs. The approximate point group has those of the crystal's operations that keep the nearby atoms within 0.07 Å (0.2 Å in a flexible network, if its bonds match), and the main spins and their couplings within 15%, in HSE06 or on a mesh if one was run. Spins and tensors are averaged over it, since the supercell and its k-point often have less symmetry than the defect. Where they split like nuclei by more than that, the group found is too low. A shell is the nuclei of one element that lie about as far from the defect's middle and whose principal values match within about 5% of the largest, by symmetry or by chance. Its values are their mean, and its place, neighbours and axis are those of one of them. Only the defect's own atoms, those with the most spin and the most strongly coupled are given, and none that lies nearly as close to the defect's image in the next cell. The values are for one frozen structure, whose spin can be gathered on fewer atoms than ESR finds. A real centre that hops or tunnels between like distortions shows their average, and one on another of the host's sites may differ.", "approximate_point_group": "C3v", "shells": [{"nucleus": "¹⁴N", "count": 1, "role": "the defect's own", "place_Å": "0.00 0.00 0.00", "from_the_nearest_atom_with_the_most_spin_Å": 2.04, "neighbours": "3 C at 1.47 Å", "spin_on_each_atom": {"HSE06": 0.184, "DD-PBE0": 0.182, "r²SCAN": 0.174, "PBEsol": 0.179}, "spin_in_its_sphere_in_HSE06": {"s": 0.027, "p": 0.129}, "isotropic_a_MHz": {"HSE06": 82.2, "DD-PBE0": 80.0, "r²SCAN": 81.7, "PBEsol": 76.0}, "core's_part_of_a_in_HSE06_MHz": -9.92, "axial_b_MHz": {"HSE06": 10.8, "DD-PBE0": 10.7, "r²SCAN": 10.4, "PBEsol": 10.1}, "principal_values_in_HSE06_MHz": [104, 71.4, 71.4], "axis_of_b_in_HSE06": "0.58 0.58 0.58", "quadrupole_coupling_eQVzz/h_MHz": {"HSE06": -5.75, "DD-PBE0": -5.64, "r²SCAN": -5.75, "PBEsol": -5.05}, "η_in_HSE06": 0.0}, {"nucleus": "¹³C", "count": 1, "role": "the one with the most spin in HSE06", "place_Å": "1.18 1.18 1.18", "neighbours": "3 C at 1.48 Å", "spin_on_each_atom": {"HSE06": 0.579, "DD-PBE0": 0.562, "r²SCAN": 0.575, "PBEsol": 0.498}, "spin_in_its_sphere_in_HSE06": {"s": 0.039, "p": 0.375}, "isotropic_a_MHz": {"HSE06": 197, "DD-PBE0": 183, "r²SCAN": 232, "PBEsol": 145}, "core's_part_of_a_in_HSE06_MHz": -82.0, "axial_b_MHz": {"HSE06": 68.6, "DD-PBE0": 67.1, "r²SCAN": 70.6, "PBEsol": 59.3}, "principal_values_in_HSE06_MHz": [334, 128, 128], "axis_of_b_in_HSE06": "0.58 0.58 0.58"}, {"nucleus": "¹³C", "count": 3, "place_Å": "2.83 1.03 2.83", "from_the_nearest_atom_with_the_most_spin_Å": 2.35, "neighbours": "4 C at 1.53 to 1.55 Å", "spin_on_each_atom": {"HSE06": 0.029, "DD-PBE0": 0.029, "r²SCAN": 0.029, "PBEsol": 0.028}, "spin_in_its_sphere_in_HSE06": {"s": 0.005, "p": 0.014}, "isotropic_a_MHz": {"HSE06": 36.0, "DD-PBE0": 35.4, "r²SCAN": 38.5, "PBEsol": 33.9}, "core's_part_of_a_in_HSE06_MHz": -2.23, "axial_b_MHz": {"HSE06": 3.05, "DD-PBE0": 2.99, "r²SCAN": 3.09, "PBEsol": 2.68}, "principal_values_in_HSE06_MHz": [42.1, 33.1, 32.8], "axis_of_b_in_HSE06": "0.58 0.57 0.58"}, {"nucleus": "¹³C", "count": 3, "place_Å": "0.16 1.94 1.94", "from_the_nearest_atom_with_the_most_spin_Å": 1.48, "neighbours": "4 C at 1.48 to 1.54 Å", "spin_on_each_atom": {"HSE06": -0.004, "DD-PBE0": -0.002, "r²SCAN": -0.007, "PBEsol": 0.004}, "spin_in_its_sphere_in_HSE06": {"s": -0.004, "p": -0.017}, "isotropic_a_MHz": {"HSE06": -25.4, "DD-PBE0": -23.0, "r²SCAN": -25.6, "PBEsol": -16.4}, "core's_part_of_a_in_HSE06_MHz": 3.32, "axial_b_MHz": {"HSE06": 0.93, "DD-PBE0": 0.98, "r²SCAN": 0.89, "PBEsol": 1.05}, "principal_values_in_HSE06_MHz": [-26.8, -25.8, -23.5], "axis_of_b_in_HSE06": "-0.57 0.58 0.58"}, {"nucleus": "¹³C", "count": 3, "place_Å": "0.14 3.71 3.71", "from_the_nearest_atom_with_the_most_spin_Å": 3.73, "neighbours": "4 C at 1.53 to 1.54 Å", "spin_on_each_atom": {"HSE06": 0.009, "DD-PBE0": 0.009, "r²SCAN": 0.01, "PBEsol": 0.01}, "spin_in_its_sphere_in_HSE06": {"s": 0.002, "p": 0.004}, "isotropic_a_MHz": {"HSE06": 11.8, "DD-PBE0": 12.0, "r²SCAN": 13.2, "PBEsol": 13.4}, "core's_part_of_a_in_HSE06_MHz": -0.68, "axial_b_MHz": {"HSE06": 1.11, "DD-PBE0": 1.11, "r²SCAN": 1.18, "PBEsol": 1.07}, "principal_values_in_HSE06_MHz": [14.0, 10.8, 10.6], "axis_of_b_in_HSE06": "-0.56 0.58 0.58"}, {"nucleus": "¹³C", "count": 6, "place_Å": "2.80 -0.74 1.03", "from_the_nearest_atom_with_the_most_spin_Å": 2.52, "neighbours": "4 C at 1.54 to 1.55 Å", "spin_on_each_atom": {"HSE06": 0.009, "DD-PBE0": 0.009, "r²SCAN": 0.009, "PBEsol": 0.009}, "spin_in_its_sphere_in_HSE06": {"s": 0.001, "p": 0.005}, "isotropic_a_MHz": {"HSE06": 9.43, "DD-PBE0": 9.16, "r²SCAN": 10.2, "PBEsol": 8.3}, "core's_part_of_a_in_HSE06_MHz": -0.8, "axial_b_MHz": {"HSE06": 1.17, "DD-PBE0": 1.14, "r²SCAN": 1.19, "PBEsol": 1.02}, "principal_values_in_HSE06_MHz": [11.8, 8.52, 8.0], "axis_of_b_in_HSE06": "0.77 -0.52 -0.36"}], "agreement_between_methods": {"about": "Each is against HSE06. The overlap is 1 − Σ|s − s′|/Σ(|s| + |s′|) over all atoms, and is 1 where their spins are the same. The counts and the mean are over the shells above that have a principal value of 5 MHz or more in HSE06, and the mean is of the changes' sizes, in the principal value whose axis lies nearest to that of HSE06's largest.", "DD-PBE0": {"overlap_of_the_atoms'_spins": 0.98, "shells_with_the_same_sign_of_a": "6 of 6", "same_strongest_shell": true, "mean_change_in_the_largest_principal_value_percent": 4}, "r²SCAN": {"overlap_of_the_atoms'_spins": 0.97, "shells_with_the_same_sign_of_a": "6 of 6", "same_strongest_shell": true, "mean_change_in_the_largest_principal_value_percent": 6}, "PBEsol": {"overlap_of_the_atoms'_spins": 0.91, "shells_with_the_same_sign_of_a": "6 of 6", "same_strongest_shell": true, "mean_change_in_the_largest_principal_value_percent": 15}}, "host_crystal": {"space_group": "Fd-3m", "primitive_cell_Å": ["0.0000 1.7799 -1.7799", "-1.7799 -1.7799 0.0000", "0.0000 1.7799 1.7799"], "supercell_matrix": [[-3, 0, 3], [-3, 0, -3], [-3, -6, -3]], "nearest_image_Å": 10.7}, "run_times": ["a rough start in PBEsol or PBEsol+U, an HSE06 relaxation, and the couplings in HSE06 and then in the three other methods, in VASP (216 atoms): 1,493 s on 16 vCPUs (Intel Xeon)."]}